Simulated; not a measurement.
{"formula": "CoNiP", "space_group": "P-62m", "property": "optical response and colour of a metal", "method": {"name": "r²SCAN", "program": "dft", "known_error": "In our tests on 21 metals, its reflectance near 633 nm missed the measured one by 4 percentage points in the median, but by 19 to 28 in copper, TiN and AuAl₂, and in an earlier test by 38 in VN."}, "notes": ["The spectrum is that of independent particles, without local fields or spin–orbit coupling. The free electrons' damping isn't calculated, but taken as 0.1 eV. The transitions between bands are smeared by 0.1 eV, and their lifetimes, which would smooth peaks and dips, are left out.", "A reflectance is a flat surface's at normal incidence, and the colour is that of its mirror reflection in daylight. They and ε are means over polarisations. The film is free-standing and has that mean ε, and the sunlight is AM1.5G. The sphere is far smaller than the wavelength, and a value for a range is a mean over photon energy.", "The lowest plasmon is taken as the first energy at which ε₁ rises through zero with an ε₂ under 2, or under 5 if that zero is sharp. The strongest peak of energy loss can lie far higher. Over 8 eV ε₁ often grazes zero, so the plasmon can be many eV wide, and another zero could have counted. Its energy hasn't been tested against measurement."], "structure": {"cell": {"a": 5.747, "c": 3.315}, "sites": [["Co", "3f", 0.2619, 0, 0], ["Ni", "3g", 0.6051, 0, 0.5], ["P", "1b", 0, 0, 0.5], ["P", "2c", "1/3", "2/3", 0]], "relaxed_in": "r²SCAN", "starting_structure": "a calculated one from the Materials Project"}, "values": {"unscreened_plasma_energy_of_free_electrons_eV": 2.06, "polarisation_of_plasmon_and_onset": "none, as they are those of the mean ε", "lowest_plasmon_eV": 22.85, "interband_onset_eV": null, "reflectance_percent": {"450 nm": 51, "550 nm": 52, "633 nm": 51, "650 nm": 51}, "permittivity_at_633_nm": {"ε1": 6.7, "ε2": 21}, "interband_ε2": {"0.5 eV": 30, "0.75 eV": 34, "1 eV": 37, "1.25 eV": 37, "1.5 eV": 23, "2 eV": 21, "3 eV": 15, "5 eV": 7.8}, "colour_CIELAB": {"L*": 77, "a*": -2, "b*": 1, "C*": 3}, "sunlight_absorbed_by_an_opaque_piece_percent": 46, "daylight_through_a_10_nm_film_percent": 20, "width_of_hyperbolic_range_eV": 0.0, "absorption_of_a_small_sphere_in_water_um2_per_um3": {"400 to 700 nm": 13, "700 to 1350 nm": 4.2}, "mean_interband_ε2_from_800_to_2500_nm": 33}, "ground_state": {"method": "r²SCAN", "program": "dft", "energy_above_hull_meV_per_atom": 0, "magnetic_order": "none"}, "notes_on_the_results": {"notes": ["The free electrons' plasma energy is 2.06 eV (2.1 across c and 2.0 along c). The mean ε₁ first rises through zero at 0.27 eV, but with an ε₂ of 24 that is too damped to count as a plasmon. The lowest zero that is sharp, or has little loss, is the plasmon at 22.85 eV.", "Up to 8 eV, the mean ε₂ of the transitions between bands has local peaks of 41 at 1.1 eV and 9.7 at 7.0 eV. It is already over 1 at 0.3 eV, the lowest energy that is looked at, so no onset is given. A clear window, in which it stays under 1 just above the plasmon, is looked for only where the plasmon lies under 5 eV.", "At 633 nm, depending on the polarisation, it reflects 52% across c and 47% along c, a contrast of 5 points.", "The absorption of a small sphere of it in water has no strong, clear peak between 0.5 and 5 eV, but rises to 50 μm² per μm³ by 5 eV. The sphere's plasmon needs ε₁ near −3.5 and a small ε₂.", "From 2.82 eV to 3.51 eV, ε₁ is negative for one polarisation and positive for another, and that is the widest of several such stretches. But to count as hyperbolic it has to be larger in size than ε₂ in both, and no such range is 0.05 eV wide. Within that stretch it comes nearest at 3.24 eV, where ε is −1.3 + 13i across c and 1.2 + 12i along c."]}, "run_times": {"this_property": ["r²SCAN single point with independent-particle optics (9 atoms, 832 k-points, 125 bands, k·p interpolation between the k-points): 3.3 min on 4 vCPUs (Intel Xeon)."]}}